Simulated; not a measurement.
{"formula": "U3Pt3Sb4", "space_group": "I-43d", "property": "band gap", "method": {"name": "HSE06, without phonons or spin–orbit coupling", "program": "dft", "known_error": "We have no test on such magnets, and in our tests on four magnetic dioxides of actinides HSE06 missed the measured gap by 0.3 eV on average."}, "notes": ["HSE06's band edges were sought on its k-mesh, at points where the ground state's bands lie at or near their edges, and where its own levels pointed to a narrower gap. So a place that symmetry doesn't fix is usually taken from those bands, and is only rough.", "Spin–orbit coupling, which is left out, splits a partly filled f shell, and may change this gap markedly.", "Coordinates of k are in the reciprocal axes of the conventional cell.", "The remaining notes are on the crystal's structure and ground state.", "A partly filled 5f shell has several states in r²SCAN, and a calculation can end in one that is up to 0.1 eV per atom above the lowest, with another gap and another ranking of the magnetic orders.", "The ground state's moments on uranium are the spins alone, without the orbital moments that spin–orbit coupling brings. The real moments on uranium, and their order, may be quite different, or they may vanish.", "r²SCAN can choose the wrong magnetic order, or give one to a crystal that really has none."], "caution": "The crystal's structure or ground state is in some doubt; see the notes after the results.", "structure": {"cell": {"a": 9.782}, "sites": [["U", "12a", 0.375, 0, 0.25], ["Pt", "12b", 0.875, 0, 0.25], ["Sb", "16c", 0.0866, 0.0866, 0.0866]], "relaxed_in": "r²SCAN", "starting_structure": "a calculated one from the Materials Project"}, "values": {"band_gap_eV": 1.06, "gap_type": "indirect", "valence_top_at": "H", "conduction_bottom_at": "Γ", "least_direct_gap_eV": 1.22, "least_direct_gap_at": "near k = (0.67, 0, 0)", "band_gap_with_spin_orbit_eV": null}, "ground_state": {"method": "r²SCAN", "program": "dft", "energy_above_hull_meV_per_atom": 0, "band_gap_eV": 0.23, "band_gap_with_spin_orbit_eV": 0.27, "magnetic_order": "antiferromagnetic"}, "notes_on_the_results": {"notes": ["HSE06 with spin–orbit coupling isn't set up here for magnets. The change that the coupling makes in r²SCAN would leave a gap of 1.10 eV, but what it does to this partly filled shell there needn't hold in HSE06.", "The remaining notes are on the crystal's structure and ground state.", "In its magnetic order, a distortion shifts atoms by up to 0.02 Å, which is averaged out in the structure that is given.", "The ground state's band edges weren't searched for again with spin–orbit coupling, so its gap with that may be too wide."]}, "run_times": {"this_property": ["HSE06 single point with band energies, 2 runs (20 atoms, 3×3×3 k-mesh, spin-polarised): 92 min (bands at 7 k-points) and 2.5 h (bands at 6 k-points) on 32 vCPUs (AMD EPYC).", "PBEsol+U single point, 2 runs (20 atoms, 2×2×2 k-mesh, spin-polarised): 43 s to 3.5 min each on 4 vCPUs (AMD EPYC).", "PBEsol+U search for the lowest filling of the orbitals (20 atoms, 2×2×2 k-mesh, spin-polarised, light settings): 9.7 min on 16 vCPUs (AMD EPYC).", "Together these used 133 vCPU-hours."]}}